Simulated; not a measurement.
{"formula": "CdAlSbS", "space_group": "R3m", "property": "point defect", "of": {"defect": "Al vacancy"}, "method": {"name": "r²SCAN+rVV10 supercell at one k-point, searched from several starting structures in PBEsol, corrected for its size, and set against HSE06's band edges", "program": "VASP 6.6.1, with our DFT code for the band edges and the permittivity, and pydefect 0.10.1 for the correction"}, "notes": ["Charges from +1 to −3 were calculated, in a supercell of 48 atoms whose images lie 11.2 Å apart. There, at one mean-value k-point, away from Γ, VASP relaxed 21 defect structures with PBEsol, and then, with r²SCAN+rVV10, the best at each charge that the defect held. A relaxation stops, often at its first step in the second functional, once it is predicted to gain under 4 meV more in the first or 8 meV in the second, and that gain is counted. One that runs out of steps may have up to 50 meV left. The size correction (after Kumagai and Oba) uses a static permittivity of 10.4 to 10.7 by axis.", "The remaining notes are on the crystal's structure and ground state.", "Without spin–orbit coupling, a narrow gap in r²SCAN+rVV10 of a compound of Sb, Te, Hg or Tl can be too wide as well as too narrow.", "With spin–orbit coupling a gap in r²SCAN+rVV10 is usually too narrow, so it needn't be nearer the real one than the gap without."], "caution": "Some of these results are doubtful; see the notes after them.", "values": {"host_band_gap_eV": 1.05, "stable_charges": [1, -1, -2], "further_charges_may_be_stable": true, "transition_levels": [{"charges": "+1/-1", "above_valence_band_eV": 0.18, "below_conduction_band_eV": 0.87}, {"charges": "-1/-2", "above_valence_band_eV": 0.95, "below_conduction_band_eV": 0.1}], "formation_energy_with_fermi_level_at_valence_band_top_eV": {"+1": 2.86, "-1": 3.21, "-2": 4.16, "-3": 5.59}, "formation_energy_with_fermi_level_in_mid_gap_eV": 2.69, "growth_for_these_energies": {"favours_the_defect": "most", "chemical_potentials_from_elements_at_0_K_eV": {"Al": -0.31}, "in_equilibrium_with": ["the phases into which the crystal would decompose, in its place", "elemental Cd", "solid AlSb from the Materials Project", "solid CdSb from the Materials Project"]}, "unpaired_electrons": {"+1": 0, "-1": 0, "-2": 1}}, "structure": {"cell": {"a": 4.267, "c": 20.548}, "sites": [["Cd", "3a", 0, 0, 0], ["Al", "3a", 0, 0, 0.4883], ["Sb", "3a", 0, 0, 0.8657], ["S", "3a", 0, 0, 0.3769]], "relaxed_in": "r²SCAN+rVV10", "starting_structure": "a calculated one, made by putting other elements into a structure from the Materials Project or the Crystallography Open Database and relaxing it with the learned potential PET-OMat"}, "ground_state": {"method": "r²SCAN+rVV10", "program": "our DFT code", "energy_above_hull_meV_per_atom": 36, "magnetic_order": "none"}, "notes_on_the_results": {"notes": ["Aligned by the mean electrostatic potential, HSE06's valence-band top lies 0.22 eV below r²SCAN+rVV10's, and its conduction-band bottom 0.21 eV above r²SCAN+rVV10's, whose gap is 0.62 eV with the supercell's settings. These values leave out spin–orbit coupling, which narrows the ground state's gap by 0.20 eV. Unless it is said below, a deep level stays put while those edges move, so its depth changes by that edge's shift.", "The level (+1/−1) takes more than one electron at once (negative U), and there the charge 0 lies 0.13 eV higher by a hydrogen-like estimate.", "At a charge of −2, with one unpaired electron and 43% of the atoms' spin on one Sb, its nearest S (at first 2.29 Å away) moves about 0.1 Å inwards, and its 3 nearest Sb (at first 2.62 Å away) move about 0.4 Å inwards. At a charge of −1, its nearest S (at first 2.29 Å away) moves about 0.1 Å inwards, and its 3 nearest Sb (at first 2.62 Å away) move about 0.4 Å inwards. At a charge of +1, one Sb atom nearby moves 2.2 Å, into the empty site, and then has 1 S at 2.51 Å and 2 Sb at 2.85 Å.", "These energies put the crystal 36 meV per atom above its competing phases of other formulas, so it is taken as level with them, which narrows the chemical potentials' range or fixes them.", "At a charge of 0 and −1 at least one starting structure didn't settle, or rearranged the whole cell, and is left out. At a charge of −1 or above, the vacancy's holes can bond the anions around it in many ways. So further starting structures brought those anions together, or moved one towards the empty site. The most promising new structures, if any, were also relaxed in r²SCAN+rVV10, and count where it finds them clearly lower. A still lower one isn't ruled out. That near the conduction-band bottom, and at so high a charge, (−1/−2) may not lie in the gap at all, given the error of the correction for the cell's size.", "The closed shell at a charge of −3 didn't come out stable, but may be, since in r²SCAN the size correction and the valence-band top's move to HSE06's come to over two thirds of its level's height.", "At a charge of −3, where it isn't stable, the last carriers may be the band's own, which only so small a cell holds near the defect. The size correction reaches 1.9 eV, so the energy at a charge of −3 is less sure. The level (−1/−2) lies inside r²SCAN's own conduction band, and would leave the gap if it moved with that edge to HSE06's. At a charge of +1 it has in effect become Sb on Al's site beside a vacancy of Sb. No barrier to that change was calculated, so a plain vacancy may persist, with other levels. Only the nearest neighbours are listed, so longer bonds may be left out."], "on_the_method": {"known_error": "This sort of defect wasn't checked systematically, but donors' levels deeper than 0.1 eV were 0.4 eV from measured ones on average, and anion vacancies' 0.6 eV; formation energies were 0.5 eV off for Schottky and Frenkel pairs, nearly all in halides, and a like calculation of neutral oxygen vacancies was 0.8 eV off."}}, "run_times": {"this_property": ["Our DFT code, r²SCAN single point, 2 runs (4 atoms): 5 s (108 k-points) and 8 s (392 k-points) on 4 vCPUs.", "Our DFT code, r²SCAN single point with band energies, 4 runs (4 atoms, 242 k-points): from 4 s (bands at 12 k-points) to 12 s (bands at 150 k-points) on 4 vCPUs, summing to 28 s.", "Our DFT code, HSE06 single point with band energies (4 atoms, 196 k-points, bands at 1 k-point): 20 s on 16 vCPUs (AMD EPYC 9R45).", "Our DFT code, r²SCAN single point with band energies (4 atoms, 196 k-points, bands at 4 k-points): 3 s on 4 vCPUs (Intel Xeon 6975P-C).", "Our DFT code, r²SCAN DFPT Γ-point phonons, permittivity and Born charges with their ground state (4 atoms, 392 k-points, further k-points of its own for the field's response): 3.9 min on 4 vCPUs (Intel Xeon Platinum 8259CL).", "pydefect, finite-size charge corrections, 24 runs: 2 to 3 s each on 4 vCPUs (AMD EPYC), summing to 57 s.", "Its runs, timed or not, include those on the perfect crystal, and any on an element, but not those behind its hull of competing phases."]}}